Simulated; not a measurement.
{"formula": "Y4RhIr2", "space_group": "R-3m", "property": "surface energy and work function", "of": {"face": "(0 1 -1 2)", "terminations": ["Rh, with 2 Y at 0.98 Å beneath it as cut", "2 Y, with 2 Ir at 0.98 Å beneath it as cut"]}, "method": {"name": "r²SCAN on a slab", "program": "dft", "known_error": "In our r²SCAN tests, work functions were 0.2 eV too low on average and up to 0.7 (37 faces of 16 crystals), and five elements' mean surface energies within 21% of measurement; compounds' are untested."}, "notes": ["The surface stress is rough: in our test on one face of a metal, it went from 0.8 to 1.9 N/m with the mesh and the thickness.", "The cut breaks 15.0 Y–Y (3.38 to 3.43 Å), 10.0 Y–Ir (2.93 to 2.95 Å), 10.0 Y–Rh (2.95 to 2.96 Å) and 7.5 Rh–Ir (3.39 Å) bonds per nm², for the two new faces together.", "The slab's two sides differ, so its energy and stress are their means, and any pair of numbers is in the order of the terminations.", "The slab is bare and stoichiometric. A learned potential (PET-OMat) chose its cut and starting positions, from which r²SCAN relaxed it, with its middle held. A reconstruction may have been missed, and no other thickness was tried.", "The values leave out spin–orbit coupling."], "values": {"mean_surface_energy_J_per_m2": 1.29, "work_function_eV": [3.25, 2.61], "mean_tensile_surface_stress_averaged_over_directions_N_per_m": 2.7, "outer_atoms_move_out_from_slab_middle_A": [{"Rh": -0.45}, {"Y": {"least": -0.04, "greatest": 0.07}}]}, "structure": {"cell": {"a": 4.802, "c": 23.571}, "sites": [["Y", "6c", 0, 0, 0.1257], ["Y", "6c", 0, 0, 0.3763], ["Rh", "3a", 0, 0, 0], ["Ir", "6c", 0, 0, 0.2503]], "relaxed_in": "r²SCAN", "starting_structure": "a calculated one from the Alexandria database", "slab": {"atoms": 28, "thickness_A": 15.7, "surface_cell": {"a": 4.8, "b": 8.33, "gamma": 90.0}}}, "ground_state": {"method": "r²SCAN", "program": "dft", "energy_above_hull_meV_per_atom": 0, "magnetic_order": "none"}, "notes_on_the_results": {"notes": ["Another cut of this face gives 1.26 J/m²."]}, "run_times": {"this_property": ["The learned potential PET-OMat, first guess at the structure, which DFT may not use (7 atoms): 7 s on 4 vCPUs (Intel Xeon).", "The learned potential PET-OMat, screening and relaxations of candidate slabs, 3 runs (at most 112 atoms): from 36 s (1 face) to 2.0 min (14 faces) on 16 vCPUs (Intel Xeon), summing to 3.3 min.", "r²SCAN relaxation in a fixed cell, 4 runs (cell with vacuum): from 11 s (14 atoms, 64 k-points, 6 steps) to 98 s (56 atoms, 20 k-points, 5 steps) on 16 vCPUs (AMD EPYC), summing to 4.7 min.", "r²SCAN single point, 4 runs: from 21 s (14 atoms, 144 k-points, cell with vacuum) to 1.7 min (7 atoms, 1,428 k-points) on 4 vCPUs (AMD EPYC), summing to 4.4 min.", "r²SCAN single point, 4 runs: from 50 s (14 atoms, 714 k-points) to 1.9 min (56 atoms, 42 k-points, cell with vacuum) on 16 vCPUs (AMD EPYC), summing to 5.1 min.", "Together these used 3.8 vCPU-hours.", "These runs were for 4 cuts of its faces together."]}}